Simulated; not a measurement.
{"material": "amorphous SiO₂/largely crystalline HfO₂ with an oxide layer of 75% Pm and 25% Ce", "family": "dipole layers between amorphous silica and largely crystalline hafnia", "design": {"dopant": "Ce", "codopant": "Pm", "share": 75}, "added_cations_1e14_per_cm2": {"Ce": 1.81, "Pm": 5.44}, "method": "Learned potentials made this structure. NEP89 quenched the two films, and PET-MAD relaxed them, and then, with every mass set to 25 u, melted the middle of the stack at 5000 K, held it at 3200 K for 4.5 ps, cooled it to 1400 K in 9 ps and then to 100 K, and relaxed it. r²SCAN in our DFT code at 500 eV (PAW, Γ point, dipole correction) then relaxed it for up to 12 steps, towards 0.12 eV/Å. Atoms tagged 0 stayed where the potentials put them, and those tagged 2 moved as one body. The undoped stacks' and crystalline oxides' values were calculated beforehand in our DFT code, with the same PAW files. A threshold shift is the vacuum step of a blank, which is the same stack with a layer of HfO₂, less this stack's. The learned potential is poor for open 4f shells, so it melted La in place of Pm, and only the DFT relaxation tells the two apart. There Pm is trivalent, with its 4f electrons held in the core, so their levels are left out of the gap.", "check_against_measurements": "This method missed its check: for six elements, differences between mean shifts were 0.32 V off, where 0.25 was allowed and predicting no change gives 0.44. That supports a large change's direction, and not its size. The other quantities are unchecked. No measured shift was compared for Ce. No measured shift was compared for Pm.", "limits": "There is no silicon channel, gate metal or fixed charge, and the layer was put at the interface by hand. The potentials have no explicit long-range electrostatics. PET-MAD's energies favour large dipoles more than r²SCAN's do, so it probably exaggerates differences between layers. The slab's free faces can set its gap. The melt's height is fixed by an assumed volume for each oxide, which the added thickness mostly repeats.", "note": "This is one small glass. Its step scatters from glass to glass by 0.6 to 1.2 V, depending on the layer, so only the mean of many is a prediction. A state's shares are as our DFT code divides it among the atoms, and another division would give other shares.", "caution": "Some of these results are doubtful; see the notes after them.", "zero_of_the_shifts": "The blank only adds HfO₂ to HfO₂, which should shift nothing, yet its vacuum step lies 0.26 ± 0.05 V from that of the stack with no layer, for an unknown cause. So the zero of these shifts is unsure by about that much, and those from the blank were mostly more negative than the measured ones.", "threshold_shift_of_all_cells_V": {"mean": -0.546, "standard_error": 0.064, "cells": 127, "mean_from_the_stack_with_no_layer": -0.279}, "r2SCAN": {"vacuum_step_hafnia_less_silica_eV": -0.395, "slab_gap_eV": 1.932, "highest_filled_state_shares": {"O": 0.96, "Si": 0.0, "Hf": 0.04, "Pm": 0.0, "Ce": 0.0}, "lowest_empty_state_shares": {"O": 0.03, "Si": 0.0, "Hf": 0.0, "Pm": 0.0, "Ce": 0.96}, "threshold_shift_V": -1.282, "largest_force_left_eV_per_angstrom": 0.1, "dopants": {"Ce": {"effective_coordination_number": 4.16, "oxygen_bond_angstrom": 2.168, "share_of_its_oxygens_on_Si": 0.2, "share_of_its_oxygens_on_Hf": 0.6}, "Pm": {"effective_coordination_number": 5.68, "oxygen_bond_angstrom": 2.396, "share_of_its_oxygens_on_Si": 0.5, "share_of_its_oxygens_on_Hf": 0.38}}, "Si_O_Si_bridges": 44, "oxygens_on_one_Si": 9, "O_O_bonds": 0}, "structure_from_the_learned_potentials": {"cell_angstrom": [10.5, 10.5, 29.0], "elements": "O O O O Si O O Si Si Si O O Si O O O O Si Si O O O O O Si Si O Si O O O O O Si Si Si O Si Si Si Si O O O O O O Si O O O O O O O O O O Si Si Si O O Si O O Si O O O Si O O O Hf O O Hf O O O Hf O O Hf O Hf Hf O O O O Hf Hf Hf O O O Hf Hf O O O O O O O Hf Hf Hf Hf O O Hf Hf O O O O Hf O O Hf Hf O Hf O Hf O O O Hf O O O O O O Hf O O O O O O O O O Pm Pm O O Pm O Ce O O Ce Pm Pm O O O Pm O", "tags": "010010111110011101101110100110101000000001110010011010100001000001101110212112121222212221121112211222222211111112221111121121121212121222221211111111111111111111111", "positions_angstrom": [[6.782, 2.084, 7.245], [9.564, 8.227, 10.351], [2.41, 1.189, 8.043], [6.141, 0.869, 5.006], [10.469, 5.611, 12.375], [6.708, 7.78, 6.274], [5.671, 7.332, 11.958], [10.485, 0.783, 11.263], [9.842, 4.975, 9.503], [6.599, 8.597, 11.537], [9.043, 4.849, 12.687], [4.824, 8.987, 5.127], [7.979, 6.825, 6.692], [5.43, 2.144, 11.699], [4.905, 6.134, 9.565], [0.329, 5.466, 10.757], [10.348, 5.186, 7.927], [2.466, 0.383, 9.452], [8.366, 7.46, 9.567], [9.706, 1.882, 7.648], [1.396, 0.925, 10.525], [7.97, 8.707, 12.402], [8.464, 5.877, 9.868], [5.014, 4.557, 7.443], [5.284, 0.8, 10.823], [10.426, 5.354, 6.312], [1.465, 5.712, 5.86], [3.553, 8.67, 14.796], [2.16, 9.343, 9.066], [2.702, 5.34, 8.138], [9.38, 3.489, 9.79], [10.083, 3.88, 5.756], [10.091, 1.924, 12.288], [9.359, 0.531, 8.482], [7.016, 2.098, 5.633], [4.957, 0.007, 5.734], [5.346, 5.989, 5.184], [6.513, 0.741, 8.102], [1.21, 9.049, 7.766], [5.143, 7.518, 5.794], [9.977, 2.309, 6.102], [7.002, 8.218, 10.012], [10.351, 9.904, 12.196], [3.88, 10.217, 14.427], [9.336, 6.486, 5.817], [7.905, 10.429, 8.121], [3.865, 0.47, 10.211], [2.366, 6.455, 7.011], [0.948, 1.643, 5.767], [5.841, 10.022, 11.662], [6.286, 1.164, 9.618], [7.331, 5.355, 6.881], [10.174, 7.266, 12.736], [8.602, 1.874, 5.293], [4.043, 3.694, 9.921], [1.222, 7.476, 7.556], [6.362, 3.542, 5.232], [3.753, 7.246, 6.657], [2.174, 0.802, 6.447], [5.132, 6.021, 11.176], [5.979, 4.816, 6.162], [10.334, 9.829, 8.041], [5.356, 10.391, 7.331], [4.13, 4.898, 8.759], [1.809, 9.721, 6.418], [1.059, 5.321, 13.501], [4.448, 3.701, 11.59], [3.577, 0.885, 5.626], [9.334, 0.737, 10.097], [3.79, 5.414, 11.836], [9.538, 8.511, 11.946], [8.545, 7.534, 8.012], [7.573, 5.662, 22.168], [7.498, 6.971, 18.603], [2.321, 6.781, 22.464], [2.55, 7.054, 20.279], [0.668, 2.604, 18.399], [9.323, 1.529, 22.466], [9.352, 6.982, 20.34], [7.571, 8.188, 21.976], [7.202, 2.261, 18.334], [4.071, 4.197, 23.564], [4.063, 2.941, 21.981], [5.822, 8.154, 23.927], [2.321, 1.532, 22.466], [9.59, 9.437, 19.592], [5.823, 6.78, 22.459], [4.07, 9.446, 23.562], [2.324, 5.347, 23.994], [9.341, 1.649, 20.113], [4.913, 7.787, 15.14], [0.568, 8.187, 21.978], [7.703, 8.446, 19.898], [1.758, 4.252, 17.876], [3.876, 2.65, 19.656], [5.824, 5.346, 23.988], [0.569, 2.938, 21.983], [6.014, 9.602, 20.013], [6.094, 0.527, 18.404], [5.822, 1.53, 22.464], [9.322, 2.902, 23.936], [2.319, 8.154, 23.934], [5.821, 0.094, 23.991], [2.322, 0.096, 23.992], [4.071, 0.415, 22.172], [7.571, 2.938, 21.98], [9.837, 9.364, 15.364], [9.131, 5.936, 17.981], [7.081, 3.384, 20.031], [9.47, 9.691, 17.31], [3.91, 9.124, 20.006], [1.088, 1.474, 15.1], [5.387, 4.266, 19.807], [0.571, 9.443, 23.563], [7.572, 9.442, 23.561], [9.322, 0.092, 23.993], [2.9, 4.496, 19.511], [1.856, 9.482, 19.912], [5.745, 6.945, 20.452], [9.234, 2.656, 17.988], [10.245, 7.781, 17.65], [7.572, 0.413, 22.174], [0.609, 0.707, 19.72], [4.306, 6.038, 19.416], [9.321, 8.151, 23.93], [0.631, 7.736, 19.684], [5.046, 5.752, 17.549], [7.573, 4.196, 23.561], [5.75, 1.766, 20.3], [9.321, 5.345, 23.99], [0.592, 5.742, 18.687], [0.572, 4.194, 23.567], [2.282, 1.657, 20.395], [5.821, 2.905, 23.932], [9.004, 1.164, 16.636], [0.572, 0.411, 22.173], [0.574, 5.66, 22.174], [2.32, 2.905, 23.938], [9.324, 6.779, 22.461], [4.063, 8.19, 21.978], [7.793, 2.214, 13.912], [4.071, 5.664, 22.173], [4.066, 0.406, 18.887], [9.456, 4.217, 16.737], [0.685, 0.085, 17.825], [2.036, 5.301, 16.2], [5.689, 4.039, 14.833], [8.05, 6.419, 16.194], [7.861, 4.532, 14.823], [2.816, 0.585, 16.662], [3.292, 2.764, 17.718], [3.728, 3.227, 12.967], [8.048, 3.031, 11.489], [5.972, 4.603, 11.515], [6.056, 7.392, 16.91], [4.302, 8.004, 18.466], [2.698, 7.62, 13.882], [9.839, 0.995, 14.489], [3.43, 5.211, 14.299], [0.802, 7.331, 15.248], [8.588, 4.338, 19.169], [7.456, 9.513, 17.883], [5.371, 0.768, 16.574], [5.436, 1.769, 14.41], [2.508, 8.788, 16.088]]}, "structure_after_r2SCAN": {"cell_angstrom": [10.5, 10.5, 29.0], "elements": "O O O O Si O O Si Si Si O O Si O O O O Si Si O O O O O Si Si O Si O O O O O Si Si Si O Si Si Si Si O O O O O O Si O O O O O O O O O O Si Si Si O O Si O O Si O O O Si O O O Hf O O Hf O O O Hf O O Hf O Hf Hf O O O O Hf Hf Hf O O O Hf Hf O O O O O O O Hf Hf Hf Hf O O Hf Hf O O O O Hf O O Hf Hf O Hf O Hf O O O Hf O O O O O O Hf O O O O O O O O O Pm Pm O O Pm O Ce O O Ce Pm Pm O O O Pm O", "tags": "010010111110011101101110100110101000000001110010011010100001000001101110212112121222212221121112211222222211111112221111121121121212121222221211111111111111111111111", "positions_angstrom": [[6.782, 2.084, 7.245], [9.53, 8.277, 10.346], [2.41, 1.189, 8.043], [6.141, 0.869, 5.006], [10.381, 5.682, 12.314], [6.708, 7.78, 6.274], [5.68, 7.362, 11.932], [10.42, 0.871, 11.223], [9.775, 4.993, 9.484], [6.571, 8.655, 11.512], [8.929, 4.948, 12.61], [4.824, 8.987, 5.127], [7.979, 6.825, 6.692], [5.363, 2.201, 11.68], [4.913, 6.148, 9.53], [0.261, 5.523, 10.713], [10.348, 5.186, 7.927], [2.423, 0.403, 9.463], [8.338, 7.502, 9.565], [9.706, 1.882, 7.648], [1.332, 1.0, 10.486], [7.933, 8.798, 12.38], [8.401, 5.916, 9.854], [5.014, 4.557, 7.443], [5.232, 0.84, 10.821], [10.426, 5.354, 6.312], [1.465, 5.712, 5.86], [3.292, 8.929, 14.463], [2.142, 9.357, 9.076], [2.702, 5.34, 8.138], [9.274, 3.524, 9.765], [10.083, 3.88, 5.756], [9.956, 2.047, 12.181], [9.359, 0.531, 8.482], [7.016, 2.098, 5.633], [4.957, 0.007, 5.734], [5.346, 5.989, 5.184], [6.513, 0.741, 8.102], [1.21, 9.049, 7.766], [5.143, 7.518, 5.794], [9.977, 2.309, 6.102], [6.975, 8.28, 9.985], [10.316, 10.001, 12.16], [3.578, 10.487, 14.116], [9.336, 6.486, 5.817], [7.905, 10.429, 8.121], [3.805, 0.504, 10.242], [2.366, 6.455, 7.011], [0.948, 1.643, 5.767], [5.792, 10.062, 11.645], [6.234, 1.182, 9.607], [7.331, 5.355, 6.881], [10.096, 7.338, 12.718], [8.602, 1.874, 5.293], [4.005, 3.708, 9.904], [1.222, 7.476, 7.556], [6.362, 3.542, 5.232], [3.753, 7.246, 6.657], [2.174, 0.802, 6.447], [5.129, 6.067, 11.142], [5.979, 4.816, 6.162], [10.334, 9.829, 8.041], [5.356, 10.391, 7.331], [4.13, 4.898, 8.759], [1.809, 9.721, 6.418], [0.99, 5.373, 13.397], [4.376, 3.771, 11.567], [3.577, 0.885, 5.626], [9.274, 0.75, 10.077], [3.764, 5.49, 11.779], [9.499, 8.611, 11.931], [8.545, 7.534, 8.012], [7.19, 5.917, 21.785], [7.154, 7.222, 18.226], [1.939, 7.036, 22.082], [2.19, 7.291, 19.895], [0.296, 2.818, 18.101], [8.941, 1.785, 22.083], [8.971, 7.228, 19.95], [7.188, 8.444, 21.593], [6.822, 2.523, 17.972], [3.689, 4.453, 23.182], [3.68, 3.196, 21.599], [5.439, 8.409, 23.545], [1.938, 1.788, 22.083], [9.253, 9.665, 19.212], [5.441, 7.035, 22.077], [3.688, 9.702, 23.18], [1.942, 5.602, 23.612], [8.958, 1.872, 19.73], [4.692, 8.094, 14.77], [0.186, 8.443, 21.596], [7.327, 8.693, 19.531], [1.379, 4.469, 17.529], [3.503, 2.898, 19.275], [5.442, 5.601, 23.605], [0.187, 3.194, 21.601], [5.65, 9.855, 19.653], [5.746, 0.779, 18.069], [5.44, 1.786, 22.082], [8.94, 3.158, 23.553], [1.936, 8.41, 23.551], [5.439, 0.35, 23.608], [1.94, 0.352, 23.609], [3.688, 0.671, 21.79], [7.188, 3.193, 21.598], [9.656, 9.618, 15.07], [8.791, 6.171, 17.655], [6.676, 3.653, 19.667], [9.19, 9.891, 17.011], [3.549, 9.374, 19.636], [0.91, 1.844, 14.98], [4.997, 4.528, 19.428], [0.189, 9.698, 23.18], [7.19, 9.698, 23.178], [8.94, 0.348, 23.61], [2.533, 4.736, 19.121], [1.499, 9.722, 19.585], [5.38, 7.2, 20.056], [8.865, 2.887, 17.723], [9.969, 7.982, 17.291], [7.19, 0.668, 21.791], [0.276, 0.949, 19.353], [3.936, 6.298, 19.013], [8.938, 8.407, 23.548], [0.287, 7.968, 19.35], [4.691, 6.015, 17.152], [7.191, 4.452, 23.178], [5.375, 2.019, 19.922], [8.938, 5.601, 23.607], [0.221, 5.938, 18.368], [0.19, 4.45, 23.184], [1.93, 1.904, 20.022], [5.438, 3.161, 23.55], [8.704, 1.356, 16.396], [0.19, 0.667, 21.79], [0.191, 5.916, 21.791], [1.938, 3.16, 23.555], [8.941, 7.034, 22.078], [3.681, 8.446, 21.596], [7.581, 2.463, 13.741], [3.688, 5.919, 21.79], [3.701, 0.645, 18.507], [9.122, 4.418, 16.407], [0.426, 0.284, 17.472], [1.793, 5.657, 15.97], [5.452, 4.33, 14.641], [7.761, 6.662, 15.845], [7.618, 4.774, 14.605], [2.541, 0.796, 16.328], [2.9, 2.985, 17.33], [3.605, 3.317, 12.913], [7.94, 3.161, 11.472], [5.939, 4.633, 11.487], [5.757, 7.657, 16.553], [3.956, 8.264, 18.092], [2.473, 7.779, 13.623], [9.664, 1.274, 14.366], [3.228, 5.416, 14.143], [0.659, 7.549, 15.066], [8.195, 4.59, 18.821], [7.125, 9.768, 17.542], [5.023, 1.04, 16.248], [5.256, 2.094, 14.242], [2.267, 9.025, 15.776]]}, "notes_on_the_results": {"known_limit": "Where our DFT code holds a lanthanide's 4f shell in the core, it uses pslibrary's PAW files with an added f projector. That projector was set by agreement with VASP, so a repeat in VASP isn't wholly independent. "}, "run_times": ["melt and quench of 2 cells with the learned potential PET-MAD, 64 runs (165 atoms): 2,588 to 6,067 s each on 4 vCPUs (AMD EPYC, Intel Xeon).", "r²SCAN relaxation in our DFT code, 128 runs (165 atoms): 529 to 2,604 s each on 16 vCPUs (AMD EPYC, Intel Xeon).", "HSE06 single point in our DFT code, 4 runs (165 atoms): 817 to 1,322 s each on 16 vCPUs (AMD EPYC, Intel Xeon)."]}